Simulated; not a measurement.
{"formula": "Bi2CuVO7", "space_group": "P-1", "property": "effective masses", "method": {"name": "r²SCAN without spin–orbit coupling or phonons, as the bare bands' conductivity masses, averaged over each edge's carriers at 300 K", "program": "The DFT code and BoltzTraP2 26.3.1"}, "notes": ["A carrier's mass is the harmonic mean over directions.", "The distance to the next band is the least at one k-point, among the states within 0.1 eV of the edge.", "Spin–orbit coupling on its heavy atoms can change the masses markedly.", "Values are capped at 50 mₑ. A heavier mass is only rough, and the interpolation's noise can make it far too light.", "Coordinates of k are in the reciprocal axes of the conventional cell.", "The remaining notes are on the crystal's structure and ground state.", "r²SCAN binds monovalent Cu in oxides too weakly against divalent Cu and the metal, by about 0.1 eV for each Cu atom in our test against measurement. So it makes Cu₂O unstable against CuO and Cu, though the real one is stable.", "r²SCAN puts Cu's and Ag's filled d levels too high, so such a compound's gap is typically 0.8 to 1.5 eV too narrow, and can close."], "caution": "Some of these results are doubtful; see the notes after them.", "values": {"electron_mass_mₑ": 2.1, "electron_masses_by_direction_mₑ": {"at 22° from the normal to the bc plane": 1.0, "at 13° from b": 2.1, "normal to the ab plane": "over 50"}, "electron_density_of_states_mass_mₑ": 4.5, "effective_density_of_conduction_states_at_300_K_per_cm3": 2.4e+20, "conduction_bottom_at": "zone-boundary point k = (0, 0, 0.5)", "distance_to_the_next_conduction_band_eV": 1.29, "hole_mass_mₑ": 2.4, "hole_masses_by_direction_mₑ": {"at 10° from the normal to the bc plane": 1.4, "at 7° from [01−1]": 2.7, "at 10° from [011]": 8.4}, "hole_density_of_states_mass_mₑ": 3.9, "effective_density_of_valence_states_at_300_K_per_cm3": 1.9e+20, "valence_top_at": "near k = (0.4, 0.12, 0.16)", "distance_to_the_next_valence_band_eV": 0.17}, "structure": {"cell": {"a": 5.992, "b": 7.162, "c": 7.711, "alpha": 90.22, "beta": 107.29, "gamma": 107.52}, "sites": [["Bi", "2i", 0.4613, 0.1155, 0.7729], ["Bi", "2i", 0.4738, 0.3715, 0.2069], ["Cu", "1a", 0, 0, 0], ["Cu", "1c", 0, 0.5, 0], ["V", "2i", 0.1124, 0.7692, 0.4233], ["O", "2i", 0.0569, 0.2648, 0.064], ["O", "2i", 0.2083, 0.3084, 0.6813], ["O", "2i", 0.2091, 0.7884, 0.66], ["O", "2i", 0.2395, 0.9955, 0.3687], ["O", "2i", 0.2513, 0.6243, 0.3517], ["O", "2i", 0.3263, 0.0697, 0.022], ["O", "2i", 0.3364, 0.5957, 0.0167]], "relaxed_in": "r²SCAN", "starting_structure": "a calculated one from the Alexandria database"}, "ground_state": {"method": "r²SCAN", "program": "dft", "energy_above_hull_meV_per_atom": 53, "magnetic_order": "none"}, "notes_on_the_results": {"notes": ["Electrons, whose edge lies at the zone-boundary point k = (0, 0, 0.5): 1.04 mₑ at 22° from the normal to the bc plane, 2.10 at 13° from b and 84 normal to the ab plane, with a harmonic mean of 2.06. Their density-of-states mass, with all bands and valleys, is 4.48 mₑ. At the edge's own wavevector, the next band lies 1.65 eV higher. Among the states within 0.1 eV of the edge, that vertical distance falls to about 1.29 eV.", "HSE06 puts the conduction bottom at Γ, so the electrons' masses may differ from these.", "The gap of these bands, 0.14 eV, is well under HSE06's with spin–orbit coupling, 0.70, so their edges may be other states than the real ones, or have other shapes."], "on_the_method": {"known_error": "These bands' gap is far from HSE06's, which our tests don't cover, and a light band's mass can then be off by a factor of two or more."}}, "run_times": {"this_property": ["r²SCAN single point with band energies, 6 runs (22 atoms, 90 k-points): from 13 s (bands at 1 k-point) to 33 s (bands at 320 k-points) on 16 vCPUs (AMD EPYC), summing to 2.4 min.", "BoltzTraP2, band interpolation and Boltzmann transport (22 atoms, 5 bands, 631 irreducible k-points): 9 s on 4 vCPUs (Intel Xeon).", "Together these used 39 vCPU-minutes."]}}